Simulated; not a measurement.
{"formula": "FeNiGe", "space_group": "P2_1/m", "property": "electric field gradients and quadrupole couplings", "method": {"name": "r²SCAN", "program": "our DFT code", "known_error": "In our tests on 74 crystals, none a known magnet or with a U, 83 quadrupole couplings lay typically 10% from the measured ones, but small ones can be far off, and in four salts with nearly degenerate d orbitals Fe's Mössbauer splittings were mostly 1.6 to 3 times too large."}, "notes": ["The gradients are for atoms at rest. Vzz is the tensor's principal value of largest size. A coupling is the size of eQVzz/h, for the isotope's tabulated quadrupole moment Q (Stone, IAEA, INDC(NDS)-0833, 2021).", "The gradient at Ni is less sure than the known error says. In our repeats of gradients over 0.3 × 10²¹ V/m² that passed our other checks, our DFT code's and VASP's sizes differed by over a quarter at 17 of 48 sites of Ni and 12 of 44 of Ir, against 4% of all others.", "The gradients are those of the magnetic state, whose order, uneven filling of the orbitals or slight distortion can give a site a gradient or an asymmetry that the structure's symmetry forbids. Where it makes a site's atoms differ, the largest is given. An NQR line leaves out the hyperfine field of that order, which would split it.", "The remaining notes are on the crystal's structure and ground state.", "r²SCAN puts the magnetic metals Cr, Fe and Co too low in energy beside many of their compounds, so one that has been made can seem unstable, most of all where that element is among its competing phases.", "r²SCAN can give a metal moments that are too large, or that the real one lacks, and can choose the wrong order."], "caution": "Some of these results are doubtful; see the notes after them.", "values": {"sites": {"Fe": {"Vzz_1e21_V_per_m2": 3.99, "asymmetry": 0.47}, "Ni": {"Vzz_1e21_V_per_m2": -3.47, "asymmetry": 0.23, "isotope": "61Ni", "quadrupole_coupling_size_MHz": 13.6, "highest_NQR_line_MHz": 6.86}, "Ge": {"Vzz_1e21_V_per_m2": -7.93, "asymmetry": 0.3, "Vzz_axis": "towards a neighbouring Fe", "isotope": "73Ge", "quadrupole_coupling_size_MHz": 37.6, "highest_NQR_line_MHz": 6.22}}}, "structure": {"cell": {"a": 3.818, "b": 3.177, "c": 6.152, "beta": 99.67}, "sites": [["Fe", "2e", 0.2517, 0.25, 0.0071], ["Ni", "2e", 0.6666, 0.25, 0.661], ["Ge", "2e", 0.8295, 0.25, 0.3064]], "relaxed_in": "r²SCAN", "starting_structure": "a calculated one from the Alexandria database"}, "ground_state": {"method": "r²SCAN", "program": "our DFT code", "energy_above_hull_meV_per_atom": 65, "magnetic_order": "ferromagnetic"}, "notes_on_the_results": {"notes": ["By Löwdin's projections, Ge's p orbital along the axis of Vzz holds 1.17 electrons, and the two across it 0.99 each on average. These counts move charge from anions to cations, so they compare only between sites with like neighbours, and to about 0.03 electron. In our tests an imbalance of under 0.2 electron followed the gradient poorly.", "At Fe and Ni, a coarser mesh of k-points may change the gradient by up to a quarter, or by 0.04 × 10²¹ V/m² where it is small.", "The remaining notes are on the crystal's structure and ground state.", "Another structure of this formula, one from the Materials Project in space group P6_3/mmc, lies 13 meV per atom below the crystal."]}, "run_times": {"this_property": ["Our DFT code, r²SCAN single point with electric field gradients, 2 runs (6 atoms, spin-polarised): 85 s (2,496 k-points) and 1.8 min (5,376 k-points) on 16 vCPUs (Intel Xeon).", "Our DFT code, r²SCAN single point (6 atoms, 1,200 k-points, spin-polarised): 38 s on 16 vCPUs (Intel Xeon).", "Together these used 62 vCPU-minutes."]}}